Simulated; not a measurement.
{"formula": "CuZnF4", "space_group": "C2/c", "property": "magnetic ordering temperature, exchange couplings and magnons", "method": {"name": "r²SCAN+U (U = 3 eV on Cu) fit to collinear orders' energies, with a classical Monte Carlo", "program": "The DFT code and UppASD 6.0.2", "known_error": "Our tests had too few crystals with such spins to give its error."}, "notes": ["The couplings are from the energies of collinear orders, with the relaxed crystal held. 20 runs were made, in cells of up to 24 atoms. The k-meshes have 32 to 72 points.", "The Curie–Weiss temperature is much rougher than an ordering temperature, and can have the wrong sign where couplings compete.", "With the same couplings, quantum spins S would have mean-field and Curie–Weiss temperatures (S + 1)/S times as large as these classical ones.", "With a U the couplings and magnons may still be too strong. Classical spins order too low, which can hide that in the temperature.", "The remaining notes are on the crystal's structure and ground state.", "In our tests on five chlorides and bromides, the gap in r²SCAN with a U was up to 1.5 eV too narrow. We have tested no fluoride, whose gap may be several eV too narrow.", "r²SCAN+U can choose the wrong magnetic order, or give one to a crystal that really has none."], "values": {"neel_temperature_K": null}, "structure": {"cell": {"a": 10.909, "b": 5.51, "c": 4.904, "beta": 112.86}, "sites": [["Cu", "4c", 0.25, 0.25, 0], ["Zn", "4e", 0, 0.1983, 0.25], ["F", "8f", 0.1077, 0.1052, 0.6779], ["F", "8f", 0.1357, 0.3842, 0.1736]], "relaxed_in": "r²SCAN+U (U = 3 eV on Cu)", "starting_structure": "a calculated one from the Alexandria database"}, "ground_state": {"method": "r²SCAN+U", "program": "dft", "energy_above_hull_meV_per_atom": 34, "magnetic_order": "antiferromagnetic"}, "notes_on_the_results": {"notes": ["Without a U, this fit gave KCuF₃ five times its measured temperature, so with spins on Cu none of the figures below is given as a value.", "They are fitted to E = −Σ J e·e over pairs of unit vectors, so a positive J favours parallel spins. There are 10 couplings, out to 7.4 Å, which take in those of longer bonds. The fit has no separate term for one bond within that reach. The fit misses the energies by 0.00 meV per spin, where those energies span 1.2 meV per spin. The spins are Cu 1.0 μB, by the orders' net moments.", "The chief couplings in meV, each with the first atom's number of such neighbours and how their spins lie: Cu–Cu +0.06 (4 at 3.69 Å, parallel), −0.02 (2 at 4.90 Å, parallel), +0.02 (2 at 5.04 Å, opposed), 0.00 (2 at 5.51 Å, parallel), 0.00 (4 at 6.11 Å, opposed), −0.50 (2 at 6.37 Å, opposed), 0.00 (2 at 6.37 Å, opposed), −0.07 (2 at 6.79 Å, opposed), 0.00 (2 at 7.38 Å, parallel).", "All of one atom's couplings add up to: Cu +1.26 meV. In such a sum each counts as positive where it favours this order. In the model, parallel spins lie 1.1 meV per spin above this order, with the structure held.", "In the model this order is stable against every small turn, so no spiral, canting or other order lies lower.", "In a classical Monte Carlo (UppASD) it orders at 2.9 K, against 4.9 K in mean field. The Curie–Weiss temperature is −3.5 K.", "Magnons, by UppASD's linear spin-wave theory without anisotropy: their band is 3.1 meV wide, and long waves travel at 1.8 km/s in the fastest direction and 0.75 in the slowest."]}, "run_times": {"this_property": ["r²SCAN+U single point, 9 runs (spin-polarised): from 18 s (12 atoms, 72 k-points) to 40 s (24 atoms, 32 k-points) on 4 vCPUs (AMD EPYC), summing to 4.5 min.", "r²SCAN+U single point, 11 runs (24 atoms, spin-polarised): from 11 s (36 k-points) to 18 s (32 k-points) on 16 vCPUs (AMD EPYC), summing to 2.4 min.", "UppASD, classical Heisenberg Monte Carlo temperature scan with the model's ground state and spin waves (4 spins and 44 couplings per cell, supercells of some thousands of spins): 29 s on 16 vCPUs (AMD EPYC).", "Together these used 65 vCPU-minutes."]}}